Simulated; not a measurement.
{"material": "I4₁/amd YSi₂(001) on P4/mmm FePt(001)", "family": "joints between two conductors", "design": {"substrate": "FePt", "film": "YSi2", "fit": 1}, "method": "One abrupt interface between two stoichiometric slabs in vacuum, at 0 K, with the film strained to the substrate. Indices are on the axes of each space group's standard setting. Each crystal was relaxed beforehand in r²SCAN+rVV10 in VASP. The learned potential PET-MAD ranked its faces and endings, and with D3 chose the arrangement, and but for magnetic metals and some other magnets set the film's thinning and inner displacements and each slab's far face, which DFT holds as they are. r²SCAN+rVV10 in our DFT code (PAW, 480 eV, dipole correction) relaxed up to 6 Å on each side of the interface, and the same atoms of each slab alone, for up to three pairs of endings. The values are those of the pair with the highest work of separation less the cost of its two cuts, which is the potential's less what the bare slabs gain in DFT.", "check_against_measurements": {"summary": "The works were compared with published values for 30 pairs. The 6 pairs of solid elements, whose values rest on estimated surface energies, were 0.27 J/m² off (root mean square), but the 24 of a metal on a carbide, nitride or boride, mostly measured as liquid drops and then raised by 28% (the median by which the solid metals' calculated surface energies exceed their liquids' measured surface tensions), were 1.3 J/m² too high on average, and their differences hardly beat predicting none (1.15 against 1.26 J/m²). The work functions of 41 faces, nearly all of elements, were 0.31 eV off, and 0.11 eV too low on average. Works between other compounds, and the distance, are unchecked. About a fifth of the library was added after this comparison: most of its magnets, ordered alloys and semimetals, every crystal of over 24 atoms, and those with Pr, Nd or a noble gas.", "properties": {"work of separation": {"bar": "missed, with an error in a change of 1.18 J/m², against a bar of 0.45 and 1.44 for predicting no change", "least_change_taken_as_resolved": "1.45 J/m²"}, "contact potential": {"bar": "missed, with an error in a change of 0.41 eV, against a bar of 0.30 and 0.82 for predicting no change", "least_change_taken_as_resolved": "0.45 eV"}}}, "warnings": ["Nothing tests how far the two crystals would react in time, or whether this interface could be grown. Other faces, endings or oxygen contents can give very different values."], "substrate": {"formula": "FePt", "space_group": "P4/mmm", "lattice_lengths_A": [2.727, 2.727, 3.709], "face": "(001)", "cells_in_the_ending": 1, "outer_planes_before_relaxing": "Fe, Pt at 1.9 Å", "on_the_relaxed_bare_face": "each element's outermost atom lies at a depth of 0.0 Å for Fe and 1.8 Å for Pt", "bare_work_function_eV": 4.52}, "film": {"formula": "YSi2", "space_group": "I4_1/amd", "lattice_lengths_A": [3.953, 3.953, 14.593], "face": "(001)", "cells_in_the_ending": 1, "outer_planes_before_relaxing": "Si, Y at 1.2 Å, Si at 2.4 Å", "on_the_relaxed_bare_face": "each element's outermost atom lies at a depth of 0.0 Å for Si and 1.1 Å for Y", "note": "The lattice lengths are the unstrained crystal's, and the bare levels the strained film's.", "bare_work_function_eV": 4.52}, "fit": "1 cell of YSi₂(001) on 2 of FePt(001), with [100] along [110], in 14.9 Å² and 28 atoms; the film is strained by −2.4% and −2.4% in the plane and +3.3% along its normal", "values": {"work_of_separation_J_per_m2": 4.71, "shortest_distance_across_A": 2.37, "contact_potential_eV": -0.0}, "standard_errors": {}, "definitions": {"work_of_separation_J_per_m2": "The energy to part the interface into two relaxed slabs, with the film still strained.", "shortest_distance_across_A": "The shortest distance between an atom of the substrate and one of the film.", "contact_potential_eV": "The film's work function less the substrate's, on the bare faces that join."}, "search": ["the learned potential PET-MAD, with D3's dispersion, relaxed 32 placings of 2 pairs of endings, and has a work of separation of 6.39 J/m² for this one", "FePt ends, before relaxing and in one cell of its face, in Fe, Pt at 1.9 Å", "YSi₂ ends, before relaxing and in one cell of its face, in Si, Y at 1.2 Å, Si at 2.4 Å", "the potential has no spin, and was given Cr in place of Fe", "in the search, ferromagnetic FePt kept its bulk's structure throughout"], "other_endings": [], "bonding": "shortest distance across 2.37 Å (Si–Fe, the film's atom first); contacts within 1.17 times their covalent radii and 0.7 Å of both atoms' shortest: Si–Fe 26.9 per nm² at 2.37–2.38 Å", "structure": {"cell_A": [[2.727, 2.727, 0.0], [-2.727, 2.727, 0.0], [0.0, 0.0, 40.96]], "symbols": "Pt Fe Pt Fe Pt Fe Pt Fe Pt Fe Pt Fe Pt Fe Pt Fe Si Y Si Si Y Si Si Y Si Si Y Si", "substrate_atoms": 16, "positions_from_the_learned_potential_A": [[1.36, 1.36, 6.63], [0.0, 0.0, 8.49], [1.36, 1.36, 10.34], [0.0, 0.0, 12.2], [1.36, 1.36, 14.05], [0.0, 0.0, 15.91], [1.36, 1.36, 17.76], [0.0, 0.0, 19.62], [-1.36, 1.36, 6.63], [0.0, 2.73, 8.49], [-1.36, 1.36, 10.34], [0.0, 2.73, 12.2], [-1.36, 1.36, 14.05], [0.0, 2.73, 15.91], [-1.36, 1.36, 17.76], [0.0, 2.73, 19.62], [0.0, 2.73, 34.33], [0.0, 0.01, 33.2], [0.0, 2.74, 32.02], [-1.35, 1.37, 30.72], [-1.36, 4.1, 29.51], [-1.35, 1.37, 28.37], [-2.72, 2.73, 27.04], [0.0, 2.73, 25.87], [-2.72, 2.73, 24.66], [1.36, 1.37, 23.39], [-1.36, 1.37, 22.2], [-1.36, 4.09, 20.98]], "relaxed_positions_A": [[1.36, 1.36, 6.63], [0.0, 0.0, 8.49], [1.36, 1.36, 10.34], [0.0, 0.0, 12.2], [1.36, 1.36, 14.05], [0.0, 0.0, 15.91], [1.37, 1.36, 17.76], [0.0, 0.0, 19.6], [-1.36, 1.36, 6.63], [0.0, 2.73, 8.49], [-1.36, 1.36, 10.34], [0.0, 2.73, 12.2], [-1.36, 1.36, 14.05], [0.0, 2.73, 15.9], [-1.36, 1.36, 17.77], [0.0, 2.73, 19.57], [0.0, 2.73, 34.41], [0.01, 0.01, 33.28], [0.01, 2.74, 32.1], [-1.35, 1.37, 30.8], [-1.35, 4.1, 29.59], [-1.35, 1.37, 28.45], [-2.72, 2.73, 27.12], [0.01, 2.73, 25.91], [-2.72, 2.73, 24.67], [1.37, 1.37, 23.35], [-1.36, 1.37, 22.2], [-1.36, 4.09, 20.97]], "largest_force_eV_per_A": 0.069}, "run_times": ["structure search with the learned potential PET-MAD and D3 (28 atoms): 79 s on 16 vCPUs (AMD EPYC).", "r²SCAN+rVV10 relaxation of a slab in our DFT code, 3 runs (12 to 28 atoms): 15 to 75 s each on 16 vCPUs (AMD EPYC).", "r²SCAN+rVV10 single point of a slab in our DFT code, 3 runs (12 to 28 atoms): 7 to 80 s each on 16 vCPUs (AMD EPYC)."]}